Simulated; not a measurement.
{"formula": "LaMnSiN", "space_group": "P4/nmm", "property": "relaxed structure and formation energy", "method": {"name": "r²SCAN", "program": "dft", "known_error": "On magnetic metals in our tests, it missed measured formation enthalpies by 0.08 eV per atom and volumes by 2% on average. Its competing phases and elements may have used any of our builds. Put on one zero, their energies agreed within 0.13 meV per atom in nine of ten, but about one magnetic run in fifty ended in another state."}, "notes": ["A learned potential took the relaxation's first steps, and DFT finished it. No distortion of lower symmetry was looked for, except any that an order of spins or orbitals brings, so the crystal may be unstable against one.", "The hull is built from a list of measured and predicted phases of these elements, in the same method. Most of those were relaxed by a learned potential and then loosely by DFT, which in a few left the potential's cell as it was.", "In our tests the cohesive energies of 22 transition metals missed by 0.4 eV per atom on average, and a compound carries its elements' errors in proportion.", "The states at the Fermi level are averaged over about 0.1 eV.", "Our list of phases has no other structure of this formula, so none was compared.", "r²SCAN can give a metal moments that are too large, or that the real one lacks, and can choose the wrong order."], "caution": "Some of these results are doubtful; see the notes after them.", "values": {"formation_energy_eV_per_atom": -1.024, "energy_above_hull_meV_per_atom": 28, "cohesive_energy_eV_per_atom": 5.18, "band_gap_eV": 0.0, "states_at_fermi_level_per_eV_per_atom": 0.17, "unenhanced_sommerfeld_coefficient_mJ_per_K2_per_mol_of_atoms": 0.39, "density_g_per_cm3": 6.05, "volume_Å3_per_atom": 16.2, "magnetic_order": "antiferromagnetic", "kind_of_order_is_decided_in_this_method": true, "net_moment_μB_per_formula_unit": 0.0, "dimensions_of_bonding": 3, "is_polar": false, "nearest_neighbours_Å": {"Si–N": 1.77, "Mn–Si": 2.42, "La–N": 2.48}, "neighbours": {"La": "5 N (1 at 2.48 and 4 at 2.73 Å), 4 Si at 3.13 Å, 4 Mn at 3.58 Å and 8 La (4 at 3.84 and 4 at 3.85 Å)", "Mn": "4 Si at 2.42 Å and 4 Mn at 2.72 Å", "Si": "1 N at 1.77 Å, 4 Mn at 2.42 Å and 4 La at 3.13 Å", "N": "1 Si at 1.77 Å and 5 La (1 at 2.48 and 4 at 2.73 Å) [NSiLa₅ octahedron, uneven bonds, angles 85 to 95°]"}, "shortest_distances_of_other_pairs_Å": {"Si–Si": 3.85}, "lowest_mixture_of_other_formulas": [{"formula": "LaMn2Si2", "space_group": "I4/mmm", "share_of_atoms": 0.357, "formation_energy_eV_per_atom": -0.631, "structure_is_from": "the Materials Project"}, {"formula": "La5Si3N9", "space_group": "Cmce", "share_of_atoms": 0.304, "formation_energy_eV_per_atom": -1.586, "structure_is_from": "the Materials Project"}, {"formula": "LaMn2SiN", "space_group": "Cmcm", "share_of_atoms": 0.268, "formation_energy_eV_per_atom": -0.881, "structure_is_from": "our own calculations"}, {"formula": "LaN", "space_group": "I4mm", "share_of_atoms": 0.071, "formation_energy_eV_per_atom": -1.531, "structure_is_from": "our own calculations"}], "energy_above_that_mixture_meV_per_atom": 28}, "structure": {"origin_choice": 2, "cell": {"a": 3.852, "c": 8.732}, "sites": [["La", "2c", 0.25, 0.25, 0.3454], ["Mn", "2a", 0.75, 0.25, 0], ["Si", "2c", 0.25, 0.25, 0.8321], ["N", "2c", 0.25, 0.25, 0.6293]], "relaxed_in": "r²SCAN", "before_relaxation": {"source": "a guess, made by putting other elements into another crystal's structure, and relaxing or resizing it with learned potentials", "space_group": "P4/nmm", "origin_choice": 2, "cell": {"a": 3.84, "c": 8.659}, "sites": [["La", "2c", 0.25, 0.25, 0.344], ["Mn", "2a", 0.75, 0.25, 0], ["Si", "2c", 0.25, 0.25, 0.8355], ["N", "2c", 0.25, 0.25, 0.6315]]}}, "notes_on_the_results": {"notes": ["Through its 5 N, La shares edges with 8 La, and corners with 4 La (La–N–La 171°). That count leaves out Mn and Si.", "The formation energy is relative to double hcp La, antiferromagnetic δ-Mn (lower in r²SCAN than its usual form), diamond Si and N₂ molecules.", "The LaN in the mixture lies 12 meV per atom below a measured form, which is in space group Fm-3m (COD 1537959).", "The relaxed crystal is itself among the listed phases, one built by analogy with a form of LaNiSiN.", "In its magnetic order, a distortion strains the crystal by up to 1.9% and shifts atoms by up to 0.09 Å, which is averaged out in the structure that is given.", "It has no gap, as the valence and conduction bands overlap, by at least 0.26 eV.", "Its bands, in r²SCAN, touch or overlap only slightly, and that functional can close a real gap."]}, "run_times": {"relaxation_and_ground_state": ["The learned potential PET-OMat, first guess at the structure, which DFT may not use (8 atoms): 9 s on 4 vCPUs (Intel Xeon).", "r²SCAN single point, 12 runs: from 7 s (8 atoms, 72 k-points, spin-polarised) to 40 s (8 atoms, 648 k-points, spin-polarised) on 4 vCPUs (Intel Xeon), summing to 3.4 min.", "r²SCAN single point, 16 runs (spin-polarised): from 6 s (16 atoms, 128 k-points, light settings) to 3.8 min (32 atoms, 210 k-points) on 16 vCPUs, summing to 8.4 min.", "r²SCAN relaxation, 6 runs (spin-polarised): from 11 s (8 atoms, 294 k-points, 7 steps) to 1.9 min (16 atoms, 150 k-points, 7 steps) on 16 vCPUs, summing to 4.7 min.", "r²SCAN single point with band energies, 3 runs (16 atoms, 360 k-points, spin-polarised): from 21 s (bands at 25 k-points) to 26 s (bands at 252 k-points) on 16 vCPUs (AMD EPYC), summing to 70 s.", "Together these used 4.0 vCPU-hours."]}}